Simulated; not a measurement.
{"formula": "InTeI", "space_group": "P2_1/c", "property": "surface energy and band edges", "of": {"face": "(1 0 0)", "termination": "I, with Te at 1.04 Å beneath it as cut"}, "method": {"name": "r²SCAN+rVV10 on a slab, with HSE06 for the band edges that are marked so", "program": "dft", "known_error": "In our tests on ten faces, ionisation energies were on average 0.4 eV off in HSE06 and 0.8 in r²SCAN, and up to 1.1 and 1.7 too low (MgO), and seven faces' affinities 0.3 and 0.4 eV off on average, and up to 0.9 and 1.2; the surface energy is untested."}, "notes": ["Layers, chains or molecules can stay where the learned potential left them, with forces under the limit, so the outer atoms' moves are unsure.", "The cut breaks no bond between nearest neighbours.", "The slab is bare and stoichiometric. A learned potential (PET-OMat) chose its cut and starting positions, from which r²SCAN+rVV10 relaxed it, with its middle held. A reconstruction may have been missed.", "The remaining notes are on the crystal's structure and ground state.", "The gap in r²SCAN+rVV10 is typically 20 to 30% too narrow, by our tests.", "With spin–orbit coupling a gap in r²SCAN+rVV10 is usually too narrow, so it needn't be nearer the real one than the gap without."], "values": {"surface_energy_J_per_m2": 0.11, "cleavage_energy_meV_per_A2": 13.8, "ionisation_energy_eV": 6.22, "electron_affinity_eV": 4.26, "ionisation_energy_hse06_eV": 6.49, "electron_affinity_hse06_eV": 4.09, "gap_at_face_eV": 1.96, "tensile_surface_stress_averaged_over_directions_N_per_m": 0.0, "outer_atoms_move_out_from_slab_middle_A": {"I": 0.02}}, "structure": {"cell": {"a": 8.061, "b": 7.739, "c": 8.412, "beta": 116.94}, "sites": [["In", "4e", 0.0327, 0.1957, 0.3874], ["Te", "4e", 0.1921, 0.6384, 0.9348], ["I", "4e", 0.3362, 0.1101, 0.1004]], "relaxed_in": "r²SCAN+rVV10", "starting_structure": "a measured one from the Crystallography Open Database", "slab": {"atoms": 36, "thickness_A": 21.6, "surface_cell": {"a": 7.74, "b": 8.41, "gamma": 90.0}}}, "ground_state": {"method": "r²SCAN+rVV10", "program": "dft", "energy_above_hull_meV_per_atom": 0, "magnetic_order": "none"}, "notes_on_the_results": {"notes": ["The values leave out spin–orbit coupling, which takes the crystal's gap from 1.96 to 1.69 eV, and can move both band edges."]}, "run_times": {"this_property": ["The learned potential PET-OMat, first guess at the structure, which DFT may not use (12 atoms): 9 s on 4 vCPUs (AMD EPYC).", "The learned potential PET-OMat, screening and relaxations of candidate slabs, 3 runs (at most 128 atoms): from 46 s (1 face) to 3.0 min (12 faces) on 16 vCPUs, summing to 5.2 min.", "r²SCAN+rVV10 relaxation in a fixed cell, 5 runs (6 k-points, cell with vacuum): from 25 s (36 atoms, 2 steps) to 2.9 min (60 atoms, 6 steps) on 16 vCPUs (Intel Xeon), summing to 6.9 min.", "r²SCAN+rVV10 single point, 6 runs (cell with vacuum): from 13 s (36 atoms, 2 k-points) to 77 s (60 atoms, 6 k-points) on 16 vCPUs (Intel Xeon), summing to 3.9 min.", "r²SCAN+rVV10 single point, 4 runs: from 26 s (12 atoms, 36 k-points) to 56 s (24 atoms, 4 k-points, cell with vacuum) on 4 vCPUs (Intel Xeon), summing to 2.3 min.", "r²SCAN+rVV10 single point with band energies, 2 runs (cell with vacuum): 64 s (36 atoms, 9 k-points, bands at 16 k-points) and 2.1 min (60 atoms, 6 k-points, bands at 17 k-points) on 16 vCPUs (Intel Xeon).", "r²SCAN+rVV10 single point with band energies, 2 runs (12 atoms, bands at 1 k-point): 12 s (20 k-points) and 21 s (3×3×3 k-mesh) on 4 vCPUs (Intel Xeon).", "HSE06 single point (12 atoms, 3×3×3 k-mesh): 25 s on 16 vCPUs (AMD EPYC).", "HSE06 single point, 2 runs (cell with vacuum): 1.8 min (24 atoms, 4 k-points) and 2.1 min (36 atoms, 2 k-points) on 16 vCPUs (Intel Xeon).", "Together these used 6.4 vCPU-hours.", "These runs were for 3 cuts of its faces together."]}}